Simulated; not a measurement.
{"formula": "Rb3Ag2HgCl9", "space_group": "P-3m1", "property": "plasma frequency and Fermi velocity", "method": {"name": "r²SCAN+rVV10", "program": "The DFT code and BoltzTraP2 26.3.1", "known_error": "In our tests on 28 metals, its plasma frequencies missed the measured ones by 13% in the median and were mostly too high, most of all in the magnets Fe and FeSn, at 1.7 and 2.6 times the measured."}, "notes": ["BoltzTraP2 interpolated the bands from 181 irreducible k-points. The sums over the Fermi surface are at 300 K, without spin–orbit coupling. The plasma frequency is Drude's, unscreened. All electrons are taken to have one mean free path λ, which isn't calculated. Correlations that make electrons heavier are left out.", "The remaining notes are on the crystal's structure and ground state.", "By the formula's charges, there are holes on its Ag, its Hg or its anions, which r²SCAN+rVV10 may spread too far. So the real crystal may have moments or a gap, as most other salts with such holes do in our calculations."], "values": {"plasma_frequency_eV": 2.19, "rms_fermi_velocity_1e5_m_per_s": 4.39, "resistivity_times_mean_free_path_1e-16_ohm_m2": 49.4, "lowest_plasma_frequency_eV": 2.11, "highest_plasma_frequency_eV": 2.23, "resistivity_times_mean_free_path_along_best_axis_1e-16_ohm_m2": 48.9, "resistivity_times_mean_free_path_along_worst_axis_1e-16_ohm_m2": 50.3}, "structure": {"cell": {"a": 7.226, "c": 8.854}, "sites": [["Rb", "1a", 0, 0, 0], ["Rb", "2d", "1/3", "2/3", 0.3318], ["Ag", "2d", "1/3", "2/3", 0.8396], ["Hg", "1b", 0, 0, 0.5], ["Cl", "3e", 0.5, 0, 0], ["Cl", "6i", 0.1686, 0.8314, 0.6705]], "relaxed_in": "r²SCAN+rVV10", "starting_structure": "a calculated one from the Alexandria database"}, "ground_state": {"method": "r²SCAN+rVV10", "program": "dft", "energy_above_hull_meV_per_atom": 20, "magnetic_order": "none"}, "notes_on_the_results": {"notes": ["The plasma frequency is 2.23 eV in the ab plane and 2.11 along c, with a root mean square of 2.19. On their own k-mesh, these sums have 0.25 states per eV and atom at the Fermi level.", "The resistivity times λ is 48.9 × 10⁻¹⁶ Ω m² in the ab plane and 50.3 along c, with a harmonic mean of 49.4.", "The remaining notes are on the crystal's structure and ground state.", "The ground state's Fermi level lies about 0.6 eV below a gap of about 1.1 eV, with 2 holes between them for every 15 atoms."]}, "run_times": {"this_property": ["r²SCAN+rVV10 single point with band energies, 5 runs (15 atoms, 144 k-points): from 11 s (bands at 31 k-points) to 66 s (bands at 320 k-points) on 16 vCPUs (Intel Xeon), summing to 2.7 min.", "BoltzTraP2, band interpolation and Boltzmann transport, 3 runs (15 atoms, 4 bands): from 3 s (31 irreducible k-points) to 3 s (181 irreducible k-points) on 4 vCPUs (AMD EPYC), summing to 9 s.", "Together these used 44 vCPU-minutes."]}}